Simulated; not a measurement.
{"series": "Permittivity and gap: rutile TiO₂ with 1 Zn for Ti in 8 formula units, made neutral, in the lowest arrangement found, stress-free", "what_changes": "what makes it neutral", "about": "These values are gathered from the members' own records, and the series may have further members that aren't given here. A pair of members is compared in the methods that have both. The methods disagree on it if two put it in opposite orders, each by more than any stated margin, and it's otherwise too close to tell if one is within that margin. Signs are counted likewise. A percentage is null where the mean size is within the margin. Agreement between methods doesn't show that they're right.", "quantities": [{"quantity": "1000 over the mean static permittivity", "methods_and_checks": ["DFT in VASP at 0 K, in small ordered cells, from structures that the learned potential PET-MAD proposed. Each functional has its own relaxations. A ferroelectric cell's permittivity is that of one frozen domain. So a dopant or strain that makes it more polar can lower it here, and yet raise it at room temperature, by bringing the Curie point nearer. No such permittivity has a check against measurements. Of the checks against measurements that bear on such cells, r²SCAN+rVV10 passed 1 and missed 3, as the members' records say. It missed the check of changes with doping and alloying. A doped cell is one arrangement in one shape of cell, either of which can decide the sign of a change. Undoped rutile TiO₂ is much too soft here. Its permittivity in r²SCAN+rVV10 is about 270 along a and 440 along c, against a measured 90 and 167 at room temperature, and 115 and 251 at 4 K (Samara and Peercy). So it probably turns polar too readily with strain or dopants. In PBEsol even the stress-free crystal distorts, by its vibration at (½, ½, ¼), which the real one doesn't."]}, {"quantity": "the permittivity between fields of ±1 MV/cm along the most polarisable axis", "methods_and_checks": ["DFT in VASP at 0 K, in small ordered cells, from structures that the learned potential PET-MAD proposed. Each functional has its own relaxations. Of the checks against measurements that bear on such cells, r²SCAN+rVV10 passed none and missed 1, as the members' records say. A doped cell is one arrangement in one shape of cell, either of which can decide the sign of a change."], "agreement": {"margin": 3.6, "all methods": {"on_each_pair's_order": {"agree": 10, "disagree": 8, "too_close_to_tell": 3}}, "PBEsol against r²SCAN+rVV10": {"on_each_pair's_order": {"agree": 13, "disagree": 6, "too_close_to_tell": 2}, "mean_difference": -3.74, "mean_absolute_difference_as_percent_of_the_mean_size": 30.9}}}, {"quantity": "the gap, in eV", "methods_and_checks": ["DFT in VASP at 0 K, in small ordered cells, from structures that the learned potential PET-MAD proposed. Each functional has its own relaxations, but for the hybrids and any G₀W₀, which are on the r²SCAN+rVV10 structures. Of the checks against measurements that bear on such cells, HSE06 passed 1 and missed none, as the members' records say. A doped cell is one arrangement in one shape of cell, either of which can decide the sign of a change."], "agreement": {"margin": 0.02, "all methods": {"on_each_pair's_order": {"agree": 13, "disagree": 5, "too_close_to_tell": 3}}, "PBEsol against r²SCAN+rVV10": {"on_each_pair's_order": {"agree": 14, "disagree": 3, "too_close_to_tell": 4}, "mean_difference": -0.316, "mean_absolute_difference_as_percent_of_the_mean_size": 12.9}, "HSE06 against r²SCAN+rVV10": {"on_each_pair's_order": {"agree": 18, "disagree": 0, "too_close_to_tell": 3}, "mean_difference": 1.2, "mean_absolute_difference_as_percent_of_the_mean_size": 48.0}, "dielectric-dependent hybrid against r²SCAN+rVV10": {"on_each_pair's_order": {"agree": 17, "disagree": 0, "too_close_to_tell": 4}, "mean_difference": 1.0, "mean_absolute_difference_as_percent_of_the_mean_size": 40.0}}}]}